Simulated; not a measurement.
{"formula": "Ba3SrZn2W2O12", "space_group": "R3m", "property": "electric field gradients and quadrupole couplings", "method": {"name": "r²SCAN", "program": "dft", "known_error": "In our tests on 74 crystals, 83 quadrupole couplings of various elements lay typically 10% from the measured ones, and within 25% four times in five, though small ones can be far off."}, "notes": ["The gradients are for atoms at rest. Vzz is the tensor's principal value of largest size. A coupling is the size of eQVzz/h, for the isotope's tabulated quadrupole moment Q (Stone, IAEA, INDC(NDS)-0833, 2021). A site's number counts its element's sites in the structure's order.", "Spin–orbit coupling is left out, which can move the gradients at and beside W. In our tests it moved some heavy elements' by next to nothing, and Bi's in Bi₂Se₃ by over half.", "We haven't compared a gradient at W1 and W2 with measurement, so the known error doesn't cover it.", "The remaining notes are on the crystal's structure and ground state.", "In a wide-gap oxide of Ti, V, Nb, Ta, Mo or W, the gap in r²SCAN is typically 0 to 15% below the measured edge of absorption, by our tests."], "structure": {"cell": {"a": 5.716, "c": 27.984}, "sites": [["Ba", "3a", 0, 0, 0], ["Ba", "3a", 0, 0, 0.2499], ["Ba", "3a", 0, 0, 0.4997], ["Sr", "3a", 0, 0, 0.7498], ["Zn", "3a", 0, 0, 0.1246], ["Zn", "3a", 0, 0, 0.6251], ["W", "3a", 0, 0, 0.3756], ["W", "3a", 0, 0, 0.8739], ["O", "9b", 0.1576, 0.8424, 0.8339], ["O", "9b", 0.1599, 0.8401, 0.3362], ["O", "9b", 0.1745, 0.8255, 0.0816], ["O", "9b", 0.1748, 0.8252, 0.5806]], "relaxed_in": "r²SCAN", "starting_structure": "a calculated one from the Materials Project"}, "values": {"sites": {"Ba1": {"Vzz_1e21_V_per_m2": 0.54, "asymmetry": 0.0, "isotope": "137Ba", "quadrupole_coupling_size_MHz": 3.07, "highest_NQR_line_MHz": 1.54}, "Ba2": {"Vzz_1e21_V_per_m2": 1.7, "asymmetry": 0.0, "isotope": "137Ba", "quadrupole_coupling_size_MHz": 9.71, "highest_NQR_line_MHz": 4.86}, "Ba3": {"Vzz_1e21_V_per_m2": -0.64, "asymmetry": 0.0, "isotope": "137Ba", "quadrupole_coupling_size_MHz": 3.63, "highest_NQR_line_MHz": 1.81}, "Sr": {"Vzz_1e21_V_per_m2": -0.89, "asymmetry": 0.0, "isotope": "87Sr", "quadrupole_coupling_size_MHz": 6.58, "highest_NQR_line_MHz": 1.1}, "Zn1": {"Vzz_1e21_V_per_m2": 0.38, "asymmetry": 0.0, "Vzz_axis": "along c", "isotope": "67Zn", "quadrupole_coupling_size_MHz": 1.13, "highest_NQR_line_MHz": 0.339}, "Zn2": {"Vzz_1e21_V_per_m2": -0.34, "asymmetry": 0.0, "Vzz_axis": "along c", "isotope": "67Zn", "quadrupole_coupling_size_MHz": 0.989, "highest_NQR_line_MHz": 0.297}, "W1": {"Vzz_1e21_V_per_m2": 1.68, "asymmetry": 0.0}, "W2": {"Vzz_1e21_V_per_m2": -1.42, "asymmetry": 0.0}, "O1": {"Vzz_1e21_V_per_m2": 2.78, "asymmetry": 0.16, "isotope": "17O", "quadrupole_coupling_size_MHz": 1.72, "highest_NQR_line_MHz": 0.514}, "O2": {"Vzz_1e21_V_per_m2": 2.9, "asymmetry": 0.15, "isotope": "17O", "quadrupole_coupling_size_MHz": 1.8, "highest_NQR_line_MHz": 0.537}, "O3": {"Vzz_1e21_V_per_m2": 2.65, "asymmetry": 0.25, "isotope": "17O", "quadrupole_coupling_size_MHz": 1.64, "highest_NQR_line_MHz": 0.486}, "O4": {"Vzz_1e21_V_per_m2": 3.02, "asymmetry": 0.04, "isotope": "17O", "quadrupole_coupling_size_MHz": 1.87, "highest_NQR_line_MHz": 0.561}}}, "ground_state": {"method": "r²SCAN", "program": "dft", "energy_above_hull_meV_per_atom": 6, "magnetic_order": "none"}, "run_times": {"this_property": ["r²SCAN single point with electric field gradients (20 atoms, 196 k-points): 23 s on 4 vCPUs (AMD EPYC)."]}}